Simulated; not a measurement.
{"material": "amorphous Ni₅₀Ti₂₈N₂₂", "nominal_atomic_percent": {"N": 22.0, "Ni": 50.0, "Ti": 28.0}, "how_its_cells_were_made": "The learned potential PET-MAD-S 1.6 cooled 6 melts of about 100 atoms (starting temperature 2500 to 2800 K) at 55 to 61 K/ps, with its pressure corrected to DFT's, to 45% of their starting temperature, and then to 300 K in a few ps. VASP, in r²SCAN at one k-point, without spin, then relaxed each glass's atoms and volume at 0 K. Springs keep nitrogen atoms from pairing while a cell is hot, so a real melt might lose that nitrogen as gas. So fast a quench leaves more disorder than a real glass has, and the composition may really crystallise or unmix.", "caution": "Some of these results are doubtful; see the notes after them.", "cells": 6, "density": {"method": "The volume that VASP's r²SCAN gave after the learned potential's quench.", "known_error": "Against 31 measured amorphous metals it was 3% high on average, and its root-mean-square error in a change was 9%.", "g_per_cm3": 6.82}, "resistivity": {"method": "Calculated by the Kubo–Greenwood formula, in r²SCAN without spin, by our plane-wave PAW DFT code, at 500 eV on a shifted 3×3×3 mesh. The formula's delta function is broadened to a half-width of 0.1 eV at 1/e of its height. The cells' conductivities are averaged over the axes and then over the cells. The structure is VASP's relaxed one, with no thermal motion, so the temperature enters only by the Fermi function. Spin–orbit coupling, localisation beyond the cell, and a real sample's impurities, voids and surfaces are left out.", "known_error": "It narrowly missed our bar on 93 measured amorphous metals with under 40% of Mn, Fe and Co. It was about 10% low on average, and the root-mean-square error of the logarithm was 26% (32% among films), against 53% for one constant. By a split made afterwards, the 71 that are based on transition metals give 21% against 28%, with 83% of clearly different pairs in the right order, where our bar is 85%. All ten that measure over 300 µΩ cm came out at 0.4 to 0.7 of that. Only one of the 93 held nitrogen, and none was a boride or phosphide of an early transition metal.", "numerical_tests": "In tests on other cells, a 4×4×4 mesh moved seven resistivities by −2 to +7%. In PBEsol, 200 atoms moved three glasses' by about 1%, and raised a better conductor's by 19%. Our own sum on VASP's matrix elements agreed within 3% in three cells, in r²SCAN and PBEsol.", "cautions": ["Some of these results are doubtful; see the notes after them."], "at_300_k_microohm_cm": 204.0, "its_standard_error_over_the_cells": 5.0, "by_cell_microohm_cm": {"1": 195.0, "2": 224.0, "3": 217.0, "4": 200.0, "5": 191.0, "6": 200.0}, "at_other_broadenings_microohm_cm": {"0.05 eV": 206.0, "0.2 eV": 200.0, "0.4 eV": 189.0}, "notes_on_the_results": {"cautions": ["In cell 4, Bragg reflections are stronger than in most of our glasses, and such partial order can lower the resistivity.", "In cells 2 and 3, the program found no broadening at which the conductivity is level at 300 K.", "The ten checked alloys that were calculated at over 200 µΩ cm came out at 0.5 to 1.4 of their measured values, and mostly too low."]}}, "thermal_conductivity": {"method": "The electrons' part is from the same Kubo–Greenwood sums, in r²SCAN without spin, by our plane-wave PAW DFT code. The vibrations' part is by the harmonic theory of Allen and Feldman, in r²SCAN without spin, by our plane-wave PAW DFT code. That relaxed the atoms of cells 1 and 2 again, and found the force constants by perturbation theory, at 500 eV and Γ with the levels smeared by 0.2 eV. They were interpolated to 4×4×4 wavevectors, and the theory's delta function was given a standard deviation of 0.76 meV. The structure is frozen at every temperature. Anharmonicity and the long free paths of sound waves are left out.", "known_error": "It failed our check on 17 totals from laboratories, with a root-mean-square error of the logarithm of 44%, against 42% for a guess from one resistivity for all. Without one paper's three Fe–Sn films, whose values are indirect, those are 27 and 39%. By a split made afterwards, the seven non-magnetic ones, all bulk glasses of Zr or Pd, give 9 and 15%, but are too few to judge by. The electrons' part has the resistivity's error. In five non-magnetic glasses the vibrations' part was 0.4 to 0.8 of what the measured total leaves after the Wiedemann–Franz law. Only room temperature was compared.", "total_at_300_k_w_per_m_k": 4.43, "electrons_part_at_300_k_w_per_m_k": 3.63, "their_lorenz_number_v2_per_k2": 2.46e-08, "vibrations_part_at_300_k_w_per_m_k": 0.81, "total_by_temperature_w_per_m_k": {"100 K": 1.73, "150 K": 2.48, "200 K": 3.16, "250 K": 3.8, "300 K": 4.43, "400 K": 5.68, "500 K": 6.92, "600 K": 8.16}}, "thermopower": {"method": "The same Kubo–Greenwood sums, in r²SCAN without spin, by our plane-wave PAW DFT code.", "known_error": "It isn't converged in the mesh or the broadening, and halving or doubling that flipped its sign in about a third of 270 alloys. In three papers' nine glasses, eight of them based on Ca or Ga, its sign was right, and its root-mean-square error was 4 µV/K, against 6 for guessing zero. It didn't follow their changes with composition.", "at_300_k_microvolt_per_k": -1.5, "its_standard_error_over_the_cells": 2.0, "at_other_broadenings_microvolt_per_k": {"0.05 eV": -1.9, "0.2 eV": -0.5}}, "density_of_states": {"method": "Our sums over the same levels, in r²SCAN without spin, by our plane-wave PAW DFT code, each broadened by exp(−x²/s²) with s = 0.15 eV, and counting both spins.", "known_error": "It wasn't checked against measurements. A measured Sommerfeld coefficient is larger than the bare one, by the electrons' coupling to vibrations and spins.", "at_the_fermi_level_per_ev_and_atom": 0.69, "bare_sommerfeld_coefficient_mj_per_k2_and_mole_of_atoms": 1.6, "by_depth_below_the_fermi_level_per_ev_and_atom": {"0.5 eV": 1.2, "1 eV": 1.5, "1.5 eV": 1.48, "2 eV": 1.42, "2.5 eV": 1.41, "3 eV": 1.34, "3.5 eV": 1.01, "4 eV": 0.79, "4.5 eV": 0.61, "5 eV": 0.57, "5.5 eV": 0.53, "6 eV": 0.46, "6.5 eV": 0.39, "7 eV": 0.31, "7.5 eV": 0.12, "8 eV": 0.05}}, "thermodynamics": {"method": "Our harmonic sums over the modes of cells 1 and 2, in r²SCAN without spin, by our plane-wave PAW DFT code, at constant volume and with no part for electrons or spins.", "known_error": "They weren't checked against measurements. They leave out anharmonicity, expansion, the glass transition and the configurational entropy.", "heat_capacity_j_per_g_k": {"100 K": 0.235, "150 K": 0.334, "200 K": 0.396, "250 K": 0.436, "300 K": 0.462, "400 K": 0.494, "500 K": 0.51, "600 K": 0.52}, "vibrational_entropy_at_300_k_j_per_k_and_mole_of_atoms": 24.7, "zero_point_energy_mev_per_atom": 50.5}, "notes_on_the_results": {"caution": ["Some or all of this alloy's cells have partly unmixed, into domains about as wide as a cell. So the values can depend on the cell's size, and needn't be a uniform glass's."]}, "run_times": ["r²SCAN ground state and Kubo–Greenwood sums in our DFT code, 6 runs (100 atoms): 165 to 185 s each on 16 vCPUs (AMD EPYC).", "r²SCAN relaxation, perturbation theory and Allen–Feldman sums in our DFT code, 2 runs (100 atoms): 604 to 627 s each on 16 vCPUs (AMD EPYC)."]}